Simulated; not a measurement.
{"step": "CH3C(CH2)N* → CH2C(CH2)N* + H*", "face": "NiSi₂(111)", "about": "Part of a network of reactions for the thermal atomic layer deposition of NiSi2 on itself. The slab was cut from the crystal at rev-vdW-DF2's lattice (a = 5.437 Å), and is 10.9 Å thick, with its lowest 50% of atoms held and Si outermost. In rev-vdW-DF2 it had the lowest surface energy of 18 endings of 9 low-index faces that aren't polar, each in its smallest cell, at chemical potentials midway between those of the film's equilibria with its two neighbouring solids. In rev-vdW-DF2's tests of this slab with Cl, CO and an adatom, a finer k-mesh than the energies' moved an energy of adsorption by up to 0.02 eV (2.5%), a wider cell (where the site was the same) by 0.009 eV (1.1%), and more held layers by 0.01 eV (1.2%), where the percentages are of those energies' mean size.", "method": "Plane-wave PAW DFT in our DFT code. rev-vdW-DF2 made the structures and vibrations, from starts that learned potentials proposed, and r²SCAN+rVV10, optB88-vdW and RPBE are single points on those structures. optB88-vdW is close kin to rev-vdW-DF2, so their agreement shows little, and RPBE has no dispersion, so it binds large fragments too weakly. A star marks what is adsorbed. Each fragment is alone in its cell on a clean face, where a film that grows is crowded and rough. Energies are electronic, with no zero-point energy unless they say so. The slab is Ni36Si72, with its lowest 54 atoms held, in a cell of 1.15 nm² by 27.5 Å, with a dipole correction. Its k-mesh is 2×2 shifted for structures and 3×3 shifted for energies, which are extrapolated from a Gaussian smearing of 0.2 eV. Each energy had a search for lower electronic states. rev-vdW-DF2's also tested for a magnet, and the other methods have spin only where it found one. Wavenumbers are with the slab held still, so by the reduced mass the stretch of a bond to one of its atoms is too low, by up to about half where that atom is much the lighter. Reactants and products are each at their lowest found, and apart, from runs that aren't among those timed here. Atoms count as bonded within 1.22 times the sum of their covalent radii plus 0.1 Å, and hollows of different stacking aren't told apart.", "search": "The learned potential PET-MAD began 18 scans and 40 guesses with the bonds half made, and refined the lowest, which it also tried at 24 other places. Another learned potential climbed from 32 copies of the lowest tops. DFT tried 1 of the lowest paths, and a lower one may exist. Moves between sites and conformers are taken to be faster than the step. One calculator jumped between all these structures, which is the likely cause of any warning on its trajectory's energy.", "known_errors": ["Against 15 barriers of small molecules on Ru, Rh, Ir and NiAl, derived from measurements (three are those of functionals that match molecular beams, one of them RPBE), the mean absolute error was 0.41 eV (46% of the mean size) in rev-vdW-DF2, 0.50 (55%) in r²SCAN+rVV10, 0.35 (39%) in optB88-vdW and 0.16 (18%) in RPBE. On average rev-vdW-DF2 put the 7 from the gas 0.56 eV (77%) too low, the 5 splittings on the surface 0.29 eV (31%) too low and the 3 recombinations 0.28 eV (22%) too high. In rev-vdW-DF2, 29 differences between them of over 0.2 eV (0.87 on average) were 58% off, and 86% had the right sign. So rev-vdW-DF2 missed our pass mark (0.2 eV and 25%, with differences under 50% off and 85% right in sign). RPBE met it. Trends between faces are barely tested. No measured case had a halogen, a precursor or a large ligand, or was on Mo or a silicide.", "A random 162 steps were searched again on PET-MAD alone, about three times as hard and from another seed. In rev-vdW-DF2 its top was over 0.1 eV lower (about 14% of a typical barrier) in 24, and that much higher in 11. Only 10 of the lower ones were converged saddles that lead to the products, and those were at most 0.5 eV lower.", "As a test of the program alone, VASP made r²SCAN+rVV10 single points on the same structures for 1099 steps of smaller fragments without spin. Its barriers differed from our DFT code's by a mean 0.004 eV (0.6% of their mean size), and by at most 0.03."], "outcome": "The top is a saddle that was converged on DFT's forces, with a negative curvature along its mode. DFT relaxations from its two sides gave the structures before and after it. Those could stop at 0.05 eV/Å, so either may be a shelf and no true minimum.", "top_above_the_reactants_eV": {"rev-vdW-DF2": 1.01, "r²SCAN+rVV10": 1.05, "optB88-vdW": 1.0, "RPBE": 1.11, "range": "0.11 eV, 11% of their mean size (0.05 eV without RPBE)"}, "reaction_energy_eV": {"rev-vdW-DF2": 0.03, "r²SCAN+rVV10": -0.08, "optB88-vdW": -0.03, "RPBE": 0.03, "range": "0.11 eV, of values near zero (0.11 eV without RPBE)", "signs": "too near zero to tell"}, "rates": {"about": "By transition-state theory, at kT/h over the highest in free energy of the top and the two sides, with no tunnelling, diffusion or count of equivalent paths. Where two fragments meet, a constant is per site, and is to be multiplied by both coverages. The adsorbate's atoms vibrate harmonically on a rigid slab, with imaginary modes and those under 50 cm⁻¹ raised to that, which understates the entropy of what is loosely bound.", "°C": [200, 300, 400], "forward": {"rev-vdW-DF2_zero_point_change_to_the_top_eV": -0.17, "rev-vdW-DF2_prefactor_over_the_top_at_300_°C_per_s": "1.5e+12", "log10_rate_constant_per_s": {"rev-vdW-DF2": [3.3, 4.9, 6.0], "r²SCAN+rVV10": [2.8, 4.5, 5.7], "optB88-vdW": [3.3, 4.9, 6.0], "RPBE": [2.1, 3.9, 5.2], "range": [1.2, 1.0, 0.8], "range_without_RPBE": [0.5, 0.4, 0.3]}}, "backward": {"rev-vdW-DF2_zero_point_change_to_the_top_eV": -0.07, "rev-vdW-DF2_prefactor_over_the_top_at_300_°C_per_s": "6.0e+12", "log10_rate_constant_per_s": {"rev-vdW-DF2": [3.0, 4.8, 6.0], "r²SCAN+rVV10": [1.4, 3.4, 4.8], "optB88-vdW": [2.5, 4.3, 5.6], "RPBE": [1.9, 3.9, 5.2], "range": [1.6, 1.4, 1.2], "range_without_RPBE": [1.6, 1.4, 1.2]}}}, "in_rev-vdW-DF2": {"apart": {"CH3C(CH2)N*": "C to 1 Si; N to 1 Ni and 1 Si", "CH2C(CH2)N*": "C to 1 Si (×2); N to 1 Si", "H*": "H to 1 Si"}, "along_the_path": {"before": {"eV_against_the_top_on_the_structures_mesh": -1.02, "parting_C5–H7_Å": 1.1, "bonded": "C to 1 Si; N to 1 Ni and 1 Si"}, "top": {"eV_against_the_top_on_the_structures_mesh": 0.0, "parting_C5–H7_Å": 1.71, "bonded": "C to 1 Si; H to 1 Si; N to 1 Ni and 1 Si"}, "after": {"eV_against_the_top_on_the_structures_mesh": -0.25, "parting_C5–H7_Å": 2.83, "bonded": "C to 1 Si; H to 1 Si; N to 1 Ni and 1 Si"}}, "at_the_top": {"bonds_to_the_slab_Å": {"C1–Si(s)": [1.93], "H7–Si(s)": [1.63], "N9–Si(s)": [1.72], "N9–Ni(s)": [2.07]}, "own_bonds_Å": {"C1–H2": 1.1, "C1–H3": 1.1, "C1–C4": 1.5, "C4–C5": 1.39, "C5–H6": 1.09, "C5–H8": 1.09, "C4–N9": 1.36}, "bader_charge_e": -1.92, "bader_charges_e": {"C1": -0.6, "H2": 0.03, "H3": 0.04, "C4": 0.48, "C5": -0.07, "H6": 0.04, "H7": -0.33, "H8": 0.04, "N9": -1.53}, "work_function_eV": {"clean": 4.74, "with_it": 4.44}, "d_band_centre_of_the_bonded_atoms_when_clean_eV": -2.67, "largest_move_of_a_slab_atom_Å": 0.11, "wavenumbers_cm-1": "822i 144 170 244 266 327 446 512 562 607 661 729 781 862 890 1012 1058 1075 1185 1280 1364 1394 1489 2920 3016 3045 3136", "structure_Å": "C1 0.00 0.00 1.87; H2 0.21 0.87 2.50; H3 -0.99 -0.42 2.14; C4 1.06 -1.06 1.94; C5 2.23 -0.85 2.67; H6 2.26 -0.06 3.42; H7 3.22 -0.04 1.53; H8 2.95 -1.66 2.78; N9 0.87 -2.12 1.12; Si(s) -0.11 0.44 0.00; Si(s) 3.73 0.35 0.03; Ni(s) -0.09 -1.83 -0.69; Si(s) 1.92 -2.99 0.07"}}, "run_times": ["a search for a fragment's poses with the learned potential PET-MAD (117 atoms): 1,015 s on 16 vCPUs (Intel Xeon).", "a search for a step's saddles with the learned potential PET-MAD (117 atoms): 1,534 s on 16 vCPUs (Intel Xeon).", "rev-vdW-DF2 search for a saddle and its ends in our DFT code, with the learned potential PET-MAD choosing the steps (117 atoms): 719 s on 16 vCPUs (AMD EPYC).", "rev-vdW-DF2 relaxation of a slab in our DFT code (108 atoms): 33 s on 16 vCPUs (AMD EPYC).", "rev-vdW-DF2 single point on a slab in our DFT code, with a search for lower electronic states, 3 runs (108 to 117 atoms): 26 to 974 s each on 16 vCPUs (AMD EPYC).", "r²SCAN+rVV10 single point on a slab in our DFT code, with a search for lower electronic states, 2 runs (108 to 117 atoms): 128 to 764 s each on 16 vCPUs (AMD EPYC, Intel Xeon).", "optB88-vdW single point on a slab in our DFT code, with a search for lower electronic states, 2 runs (108 to 117 atoms): 47 to 104 s each on 16 vCPUs (AMD EPYC, Intel Xeon).", "RPBE single point on a slab in our DFT code, with a search for lower electronic states, 2 runs (108 to 117 atoms): 45 to 67 s each on 16 vCPUs (AMD EPYC, Intel Xeon).", "searches for saddles and their ends with a learned potential, and not DFT (117 atoms): 20 s on one shared H100.", "rev-vdW-DF2 force constants of an adsorbate by finite differences in our DFT code, 2 runs (117 atoms): 400 to 587 s each on 16 vCPUs (AMD EPYC)."]}